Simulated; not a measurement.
{"formula": "C12H18ClIrO", "space_group": "P-1", "property": "relaxed structure and formation energy", "method": {"name": "r²SCAN+rVV10", "program": "dft", "known_error": "On molecular and organic crystals with hydrogen in our tests, none with a Hubbard U, it put 14 formation energies 0.1 eV per atom below their measured enthalpies, and made volumes 5% too small, on average. Its competing phases and elements may have used any of our builds. Put on one zero, their energies agreed within 0.13 meV per atom in nine of ten, but about one magnetic run in fifty ended in another state."}, "notes": ["The values with spin–orbit coupling rest on a further run, with no atom moved. All the others leave it out.", "The hull is built from a list of measured and predicted phases of these elements, in the same method. Most of those were relaxed by a learned potential and then loosely by DFT, which in a few left the potential's cell as it was.", "In our tests the cohesive energies of 22 transition metals missed by 0.4 eV per atom on average, and a compound carries its elements' errors in proportion.", "The formation energy leaves out zero-point energy, which matters with so much hydrogen.", "The cohesive energy is relative to free atoms, and not to free molecules.", "An organic compound can lie far above the hull and still keep, since its bonds change only over high barriers.", "The groups are judged by their atoms' distances, and leave out bonds to metals.", "A label such as H1 counts that element's sites, in the structure's order.", "The formation energy is relative to fcc Ir, H₂ molecules, graphite, O₂ molecules and Cl₂ molecules.", "Our list of phases has no other structure of this formula, so none was compared.", "In a crystal of molecules, the gap in r²SCAN+rVV10 was typically 35 to 45% narrower than by G₀W₀ in our tests."], "structure": {"cell": {"a": 7.477, "b": 7.98, "c": 11.585, "alpha": 77.5, "beta": 79.03, "gamma": 67.22}, "sites": [["Ir", "2i", 0.1355, 0.3555, 0.2704], ["H", "2i", 0.0032, 0.1465, 0.4577], ["H", "2i", 0.009, 0.8158, 0.1568], ["H", "2i", 0.0823, 0.7536, 0.0122], ["H", "2i", 0.1685, 0.2236, 0.5036], ["H", "2i", 0.1426, 0.7603, 0.3395], ["H", "2i", 0.2214, 0.8388, 0.0756], ["H", "2i", 0.1851, 0.504, 0.936], ["H", "2i", 0.2565, 0.0418, 0.4167], ["H", "2i", 0.2418, 0.265, 0.986], ["H", "2i", 0.3041, 0.5878, 0.435], ["H", "2i", 0.3102, 0.9593, 0.8941], ["H", "2i", 0.2959, 0.7729, 0.6382], ["H", "2i", 0.3938, 0.7205, 0.3127], ["H", "2i", 0.429, 0.3492, 0.9172], ["H", "2i", 0.4252, 0.0387, 0.7581], ["H", "2i", 0.4279, 0.9208, 0.599], ["H", "2i", 0.4635, 0.0144, 0.1105], ["H", "2i", 0.4867, 0.2842, 0.4632], ["C", "2i", 0.1086, 0.4907, 0.6804], ["C", "2i", 0.1394, 0.1719, 0.4321], ["C", "2i", 0.1339, 0.7513, 0.0945], ["C", "2i", 0.2525, 0.5621, 0.1473], ["C", "2i", 0.287, 0.6528, 0.3428], ["C", "2i", 0.2925, 0.379, 0.9775], ["C", "2i", 0.3182, 0.5156, 0.2648], ["C", "2i", 0.3248, 0.3994, 0.0958], ["C", "2i", 0.4422, 0.2499, 0.1794], ["C", "2i", 0.4451, 0.3245, 0.2799], ["C", "2i", 0.4436, 0.7762, 0.6172], ["C", "2i", 0.4522, 0.9438, 0.8416], ["O", "2i", 0.2592, 0.3837, 0.652], ["Cl", "2i", 0.03, 0.1517, 0.2006]], "relaxed_in": "r²SCAN+rVV10", "before_relaxation": {"source": "a measured one from the Crystallography Open Database", "space_group": "P-1", "cell": {"a": 7.628, "b": 8.022, "c": 12.008, "alpha": 77.5, "beta": 80.15, "gamma": 66.86}, "sites": [["Ir", "2i", 0.1422, 0.3585, 0.2679], ["H", "2i", 0.0135, 0.1709, 0.4403], ["H", "2i", 0.047, 0.813, 0.141], ["H", "2i", 0.087, 0.764, 0.023], ["H", "2i", 0.151, 0.242, 0.485], ["H", "2i", 0.185, 0.75, 0.325], ["H", "2i", 0.207, 0.815, 0.082], ["H", "2i", 0.208, 0.482, 0.949], ["H", "2i", 0.2384, 0.0685, 0.4219], ["H", "2i", 0.267, 0.282, 0.99], ["H", "2i", 0.295, 0.594, 0.422], ["H", "2i", 0.331, 0.945, 0.87], ["H", "2i", 0.339, 0.76, 0.636], ["H", "2i", 0.396, 0.702, 0.315], ["H", "2i", 0.403, 0.357, 0.942], ["H", "2i", 0.434, 0.03, 0.781], ["H", "2i", 0.434, 0.902, 0.607], ["H", "2i", 0.462, 0.019, 0.12], ["H", "2i", 0.493, 0.282, 0.452], ["C", "2i", 0.1091, 0.4757, 0.6839], ["C", "2i", 0.1354, 0.1871, 0.4247], ["C", "2i", 0.1381, 0.7503, 0.0942], ["C", "2i", 0.2545, 0.562, 0.1503], ["C", "2i", 0.2895, 0.6553, 0.3388], ["C", "2i", 0.2961, 0.3792, 0.9877], ["C", "2i", 0.3191, 0.5187, 0.2635], ["C", "2i", 0.3247, 0.3996, 0.1027], ["C", "2i", 0.4395, 0.2519, 0.1856], ["C", "2i", 0.4424, 0.3276, 0.2808], ["C", "2i", 0.4464, 0.7716, 0.6175], ["C", "2i", 0.4514, 0.9416, 0.8343], ["O", "2i", 0.2364, 0.3879, 0.6572], ["Cl", "2i", 0.0213, 0.1751, 0.1979]]}}, "values": {"formation_energy_eV_per_atom": -0.182, "energy_above_hull_meV_per_atom": 111, "cohesive_energy_eV_per_atom": 4.62, "band_gap_eV": 3.0, "gap_is_direct": false, "least_direct_gap_eV": 3.03, "density_g_per_cm3": 2.18, "volume_Å3_per_atom": 9.36, "magnetic_order": "none", "formation_energy_with_spin_orbit_eV_per_atom": -0.181, "band_gap_with_spin_orbit_eV": 2.98, "least_direct_gap_with_spin_orbit_eV": 3.01, "covalent_groups_of_non_metals_per_formula_unit": {"CH3": 1, "C10H15": 1, "CO": 1}, "dimensions_of_bonding": 0, "is_polar": false, "nearest_neighbours_Å": {"H–C": 1.09, "C–O": 1.16, "C–C": 1.42, "Ir–C": 1.83, "Ir–Cl": 2.39}, "neighbours": {"Ir": "7 C (1 at 1.83 and 6 at 2.11 to 2.28 Å) and 1 Cl at 2.39 Å", "H1, H2, H3, H4, H5, H6, H7, H8, H9, H10, H11, H12, H13, H14, H15, H16, H17 and H18": "1 C at 1.09 Å", "C1": "1 O at 1.16 Å and 1 Ir at 1.83 Å (O–C–Ir 176°)", "C2": "3 H at 1.09 Å and 1 Ir at 2.11 Å", "C3, C5, C6, C11 and C12": "3 H at 1.09 Å and 1 C at 1.48 to 1.49 Å", "C4, C7, C8, C9 and C10": "3 C at 1.42 to 1.49 Å and 1 Ir at 2.19 to 2.28 Å", "O": "1 C at 1.16 Å", "Cl": "1 Ir at 2.39 Å"}, "lowest_mixture_of_other_formulas": [{"formula": "CH4", "space_group": "I-43m", "share_of_atoms": 0.568, "formation_energy_eV_per_atom": -0.258, "structure_is_from": "the Materials Project"}, {"formula": "C", "share_of_atoms": 0.25}, {"formula": "(H3O)Cl", "space_group": "R3m", "share_of_atoms": 0.151, "formation_energy_eV_per_atom": -0.969, "structure_is_from": "the Materials Project"}, {"formula": "Ir", "share_of_atoms": 0.03}], "energy_above_that_mixture_meV_per_atom": 111}, "measured": ["Measured at 223 K: a = 7.628 Å, b = 8.022 Å, c = 12.008 Å, α = 77.50°, β = 80.15° and γ = 66.86° (Sridevi et al., Organometallics, 2007; COD 4072802). The relaxed volume is 5.9% smaller. In the measured cell, the relaxed fractional coordinates put every atom but H within 0.17 Å of its measured place, and every H within 0.34 Å. A measured place of H is often rough, above all where it was found with X-rays, which hardly see H and put it too near the atom that it is bonded to. One C atom's nearest neighbours in the measured crystal include O at 1.00 Å, and in the relaxed one those two lie 1.16 Å apart."], "notes_on_the_results": {"notes": ["DFT reaches this structure both by itself and after a learned potential has taken the relaxation's first steps. No distortion of lower symmetry was looked for, except any that an order of spins or orbitals brings, so the crystal may be unstable against one.", "Its volume ends 6% smaller than in the measured structure from which it began. The calculation leaves out thermal and zero-point expansion.", "The strongest bonds, judged by their lengths, form separate IrH₁₈C₁₂OCl groups, and the shortest contact between those is H–H at 2.21 Å. Between atoms other than H it is C–O at 3.30 Å.", "No moments survive from a start with parallel spins.", "The band gap is indirect, from a point near k = (0.11, −0.16, 0.39) to Γ. The least direct gap lies at a point near k = (0.06, −0.03, 0.28). Here k is in the reciprocal axes of the conventional cell."]}, "run_times": {"relaxation_and_ground_state": ["The learned potential PET-MAD, first guess at the structure, which DFT may not use (66 atoms): 65 s on 4 vCPUs (AMD EPYC).", "r²SCAN+rVV10 single point, 3 runs (66 atoms): from 9 s (12 k-points) to 17 s (18 k-points, spin-polarised) on 16 vCPUs (AMD EPYC), summing to 39 s.", "r²SCAN+rVV10 relaxation, 4 runs (66 atoms): from 21 s (18 k-points, 2 steps) to 47 s (18 k-points, 17 steps) on 16 vCPUs, summing to 2.1 min.", "r²SCAN+rVV10 single point with band energies, 3 runs (66 atoms, 18 k-points): from 8 s (bands at 15 k-points) to 27 s (bands at 88 k-points) on 16 vCPUs (AMD EPYC), summing to 54 s.", "r²SCAN+rVV10+SOC single point with band energies (66 atoms, 12 k-points, bands at 15 k-points): 21 s on 16 vCPUs (AMD EPYC).", "Together these used 69 vCPU-minutes."]}}